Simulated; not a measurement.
{"formula": "NbSe2", "space_group": "P6_3/mmc", "property": "one free layer's structure and bands, and the energy to peel it off the crystal", "method": {"name": "r²SCAN+rVV10, with HSE06 for the gap that is marked so", "program": "dft", "known_error": "Layers with moments or a Hubbard U are all but untested against measurement, and in our tests of r²SCAN+rVV10 on others its exfoliation energies lay within the wide scatter of measurements for three crystals and 35% under the one measurement for a fourth, the gaps of 11 monolayers were on average a fifth narrower than tunnelling spectra give on a substrate (which itself narrows them), and the ionisation energies of three dichalcogenides were within 0.15 eV of the usual values on a substrate, so that with the narrow gaps their affinities came out 0.4 to 0.6 eV too large, while wide-gap BN's ionisation energy was 1.5 eV too small. Those tests were all without HSE06."}, "notes": ["The layer's values leave out spin–orbit coupling.", "The free layer keeps the order of spins that it has within the crystal, and no other was tried.", "The shortest contact between the crystal's layers is Se–Se.", "The layer was relaxed with about 14 Å of vacuum between its images, keeping its symmetry, and wasn't tested for distortions or unstable vibrations. Its cell is converged to about 0.3% by its stress, with any steps made between relaxations in fixed cells.", "The space group and the ground state are the bulk crystal's, as are the sizes of the errors in the later notes, though their warnings about the method hold for the layer too.", "The remaining notes are on the crystal's structure and ground state.", "r²SCAN+rVV10 can give a metal moments that are too large, or that the real one lacks, and can choose the wrong order."], "caution": "Some of these results are doubtful; see the notes after them.", "values": {"exfoliation_energy_meV_per_Å2": 21.8, "exfoliation_energy_meV_per_atom": 76, "exfoliation_energy_from_a_better_stacking_meV_per_Å2": 22.4, "layer_band_gap_eV": 0.09, "layer_gap_is_direct": false, "layer_least_direct_gap_within_one_spin_eV": 1.23, "layer_valence_top_at": "Γ", "layer_conduction_bottom_at": "a point 0.7 of the way from Γ to M", "layer_band_gap_hse06_eV": 0.5, "layer_ionisation_energy_eV": 5.61, "layer_electron_affinity_eV": 5.52, "layer_magnetic_order": "ferromagnetic", "layer_net_moment_μB_per_formula_unit": 1.0, "layer_thickness_between_outermost_nuclei_Å": 3.35, "layer_strain_when_freed_percent": 0.0, "layer_spacing_in_the_crystal_Å": 6.5, "shortest_contact_between_layers_Å": 3.74}, "structure": {"free_layer": {"layer_group_in_its_standard_setting": "p-6m2", "cell": {"a": 3.472, "b": 3.472, "gamma": 120.0}, "columns": ["element", "x", "y", "height_Å", "moment_within_its_sphere_μB"], "atoms": [["Nb", 0.3333, 0.6667, 0.0, 0.61], ["Se", 0.0, 0.0, -1.673, 0.0], ["Se", 0.0, 0.0, 1.673, 0.0]], "relaxed_in": "r²SCAN+rVV10"}, "bulk_crystal": {"cell": {"a": 3.472, "c": 12.993}, "sites": [["Nb", "2c", "1/3", "2/3", 0.25], ["Se", "4f", "1/3", "2/3", 0.6216]], "relaxed_in": "r²SCAN+rVV10", "starting_structure": "a calculated one from the Materials Project"}}, "ground_state": {"method": "r²SCAN+rVV10", "program": "dft", "energy_above_hull_meV_per_atom": 0, "magnetic_order": "ferromagnetic", "kind_of_order_is_decided_in_this_method": false}, "notes_on_the_results": {"notes": ["By an estimate from runs of rigid layers, the crystal would gain 0.5 meV/Å² by sliding its layers to another stacking.", "The edges of the layer's gap belong to opposite spins.", "Where the edges lie is less sure than the gap, since other valleys may come close.", "In HSE06, by the DFT code, at the same positions and without spin–orbit coupling, the layer's gap is 0.50 eV. The crystal's gap in HSE06 is zero.", "r²SCAN can give a metal moments that the real one lacks, so the layer's may be false, and so may the gap that it has with them.", "The remaining notes are on the crystal's structure and ground state.", "The magnetic order is undecided, since the lowest states are too close to rank with confidence."]}, "run_times": {"this_property": ["r²SCAN+rVV10 single point, 5 runs (6 atoms, 1,280 k-points, spin-polarised): 13 s to 1.9 min each on 16 vCPUs (AMD EPYC), summing to 3.9 min.", "r²SCAN+rVV10 single point, 2 runs (3 atoms, 256 k-points, spin-polarised, cell with vacuum): 22 to 24 s each on 4 vCPUs (AMD EPYC).", "r²SCAN+rVV10 relaxation in a fixed cell, 2 runs (3 atoms, 256 k-points, spin-polarised, cell with vacuum, 3 steps): 41 to 46 s each on 4 vCPUs (AMD EPYC).", "r²SCAN+rVV10 single point with band energies (3 atoms, 256 k-points, bands at 138 k-points, spin-polarised, cell with vacuum): 11 s on 16 vCPUs (AMD EPYC).", "r²SCAN+rVV10 single point with band energies (3 atoms, 256 k-points, bands at 51 k-points, spin-polarised, cell with vacuum): 31 s on 4 vCPUs (AMD EPYC).", "HSE06 single point with band energies, 3 runs (spin-polarised): from 50 s (3 atoms, 72 k-points, bands at 5 k-points, cell with vacuum) to 1.8 min (6 atoms, 192 k-points, bands at 4 k-points) on 16 vCPUs (AMD EPYC), summing to 4.3 min.", "PBEsol+U single point, 5 runs (spin-polarised): from 3 s (3 atoms, 25 k-points, cell with vacuum) to 11 s (6 atoms, 50 k-points) on 4 vCPUs, summing to 35 s.", "HSE06 single point (3 atoms, 72 k-points, spin-polarised, cell with vacuum): 37 s on 16 vCPUs (AMD EPYC).", "PBEsol+U search for the lowest filling of the orbitals (6 atoms, 50 k-points, spin-polarised, light settings): 10 s on 4 vCPUs (AMD EPYC).", "Together these used 2.6 vCPU-hours."]}}